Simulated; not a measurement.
{"formula": "C18H20Cl6N2Si2", "space_group": "P-1", "property": "Bader charges", "method": {"name": "r²SCAN+rVV10, with Bader's analysis of the density", "program": "our DFT code", "known_error": "In our tests on over 100 crystals, our DFT code's and VASP's mean charges of an element differed by 0.01 e in the median, and by about 0.3 e at most, in perchlorates, where our DFT code's match a calculation with all the electrons."}, "notes": ["Sites are numbered by element in the order of the structure's list, and are given only where an element's atoms differ by 0.05 e or more.", "A Bader charge is not an oxidation state: in a salt it's usually smaller, and in an alloy it also counts how the atoms share the space.", "Our own script averages the atoms' charges, and gives any maximum of the density on a bond between two like atoms of a non-metal or metalloid to those atoms.", "The remaining notes are on the crystal's structure and ground state.", "In a crystal of molecules, the gap in r²SCAN+rVV10 was typically 35 to 45% narrower than by G₀W₀ in our tests."], "values": {"mean_charges_e": {"N": -1.66, "H": 0.04, "Si": 3.06, "C": 0.06, "Cl": -0.77}, "charges_of_unlike_sites_e": {"H1": 0.03, "H2": 0.03, "H3": 0.03, "H4": 0.03, "H5": 0.04, "H6": 0.07, "H7": 0.02, "H8": 0.02, "H9": 0.05, "H10": 0.04, "C1": 0.32, "C2": 0.0, "C3": 0.36, "C4": -0.01, "C5": -0.02, "C6": 0.0, "C7": -0.03, "C8": -0.04, "C9": -0.04}, "mean_basin_volumes_Å3": {"N": 12.2, "H": 7.1, "Si": 4.0, "C": 10.4, "Cl": 32.7}}, "structure": {"cell": {"a": 7.775, "b": 8.193, "c": 10.504, "alpha": 75.67, "beta": 79.47, "gamma": 62.57}, "sites": [["N", "2i", 0.1335, 0.3718, 0.1516], ["H", "2i", 0.0023, 0.3581, 0.6336], ["H", "2i", 0.0507, 0.923, 0.1906], ["H", "2i", 0.0719, 0.2999, 0.7958], ["H", "2i", 0.082, 0.1039, 0.0703], ["H", "2i", 0.1569, 0.9996, 0.6172], ["H", "2i", 0.2082, 0.4787, 0.9561], ["H", "2i", 0.249, 0.972, 0.1908], ["H", "2i", 0.2504, 0.2365, 0.6629], ["H", "2i", 0.3315, 0.4742, 0.5038], ["H", "2i", 0.3461, 0.7776, 0.4655], ["Si", "2i", 0.3584, 0.3021, 0.1994], ["C", "2i", 0.0126, 0.6588, 0.7532], ["C", "2i", 0.0264, 0.8274, 0.7372], ["C", "2i", 0.0883, 0.465, 0.0217], ["C", "2i", 0.0946, 0.0356, 0.1739], ["C", "2i", 0.1115, 0.3457, 0.6928], ["C", "2i", 0.1251, 0.5273, 0.6726], ["C", "2i", 0.1489, 0.8673, 0.6331], ["C", "2i", 0.246, 0.5726, 0.5692], ["C", "2i", 0.2551, 0.7425, 0.5481], ["Cl", "2i", 0.365, 0.1637, 0.3887], ["Cl", "2i", 0.42, 0.5222, 0.1864], ["Cl", "2i", 0.4271, 0.8737, 0.9125]], "relaxed_in": "r²SCAN+rVV10", "starting_structure": "a measured one from the Crystallography Open Database"}, "ground_state": {"method": "r²SCAN+rVV10", "program": "our DFT code", "energy_above_hull_meV_per_atom": 148, "magnetic_order": "none"}, "notes_on_the_results": {"notes": ["The basins leave out 3% of the cell, where the density is under 0.001 electrons per bohr³.", "The remaining notes are on the crystal's structure and ground state.", "Its volume ends 8% smaller than in the measured structure from which it began. The calculation leaves out thermal and zero-point expansion."]}, "run_times": {"this_property": ["Our DFT code, r²SCAN+rVV10 single point with Bader charges (48 atoms, 80 k-points): 32 s on 16 vCPUs (AMD EPYC)."]}}